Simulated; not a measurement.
{"property": "core-level binding energies and their shifts (XPS)", "surface": "β-Si₃N₄(0001) with 6.0 OH and 6.0 NH per nm²", "species": "Ta(NMe2)5 (pentakis(dimethylamido)tantalum), after a reaction on the surface. It has become C10H31N5Ta (with H from the slab, with no bond to the surface). Within the slab 1 O–H bond opened.", "structure_from": "r²SCAN+rVV10 in our DFT code relaxed it, after a search with a learned potential. That search was for the whole adsorbate and met this product on the way, so other products may lie lower, and the barrier to it wasn't calculated. In that functional it lies at -1.33 eV from the clean slab and the free adsorbate.", "series": ["Core levels of the products of the adsorption of compounds of Ta on β-Si₃N₄(0001) with 6.0 OH and 6.0 NH per nm², changing the ligands", "Core levels of the products of the adsorption of Ta(NMe2)5 on β-Si₃N₄(0001), changing how the surface is ended"], "slab": "The slab was cut from the bulk crystal, with five atomic planes. Its lowest layers are held at the bulk's places, and their cut bonds are capped with H. Its top was annealed with the learned potential PET-MAD-S 1.6, and r²SCAN+rVV10 then chose among several forms. Here its cell has 45 Si, 65 N, 66 H, 9 O, Ta and 10 C in all, on 1.50 nm², which makes 0.67 of the added species per nm². The crystal's own narrow channels run straight through the slab, to its held back. Its lowest empty level lies at its back. The clean face is metastable, as a rearranged form of a slab of 150 atoms lies about 5.2 eV lower in r²SCAN+rVV10.", "definition": "A binding energy is the energy that takes one electron out of that atom's core shell, with the other electrons relaxed and the nuclei held, as in the main line of an X-ray photoelectron spectrum (XPS). It counts from the clean face's vacuum level, with the substrate's own lines held where they are on the clean face, as spectra are aligned in practice. A measured spectrum counts from the sample's Fermi level, and so lies several eV lower, so it's the distances between the lines here, the substrate's included, that compare with one. A shift is this line less the other, so that a positive one is a higher binding energy. Its initial-state part is the change in the depth of the shell's Kohn–Sham level without a hole, and its final-state part is the rest, which is negative where the hole is better screened. Satellites, multiplets and vibrations are left out.", "method": "Plane-wave PAW DFT in VASP 6.6.1, in r²SCAN, HSE06 and PBEsol, all on that one structure, with a cutoff of 450 eV, real-space projectors, Gaussian smearing of 0.05 eV, the Γ point, and the Coulomb kernel cut off across the vacuum. The PAW files are Si_GW, N_GW, H, O, Ta_pv and C. Each energy is the difference of two self-consistent total energies, with and without the hole (ΔSCF). The hole is spherical and has no spin, and the rest of the core is frozen. The runs have no spin. The electron leaves the slab. Our own classical correction turns the thin slab, with a hole in every cell, into a thick solid with one hole. It treats the hole as a charge in a layered dielectric (after Komsa and Pasquarello, Phys. Rev. Lett. 110, 095505, 2013), whose permittivity is the slab's own answer to a field in r²SCAN. With a hole the bands' fillings are held, with few or no empty bands, so VASP's warnings of too few bands and of their order are expected. The energy is minimised until a step gains under 3 meV, or for at most 16 steps (twice, if those still gain over 30), in PBEsol from the ground state's orbitals, and then in each other functional from the last one's. That aims at the state which grows out of the ground state, though where the hole pulls an empty level down, electrons can drift into it. Charges are Bader's, from critic2, and count the hole's own. They're only a rough guide to a shift, since a hole makes its atom's basin swell, and the border between two atoms of one element moves easily. So a species' gain of Bader electrons overstates what the hole draws from the slab, most of all where its atom is bonded to the surface. A bond here is a distance within about 0.4 Å of the sum of two covalent radii.", "scale": "The calculation gives only differences, so each functional is made to match one measured line of each element, which no shift depends on: Ta 4f7/2 at 21.6 eV from the Fermi level in tantalum (as given by the X-Ray Data Booklet), with HSE06 made to match r²SCAN on TaCl5 gas instead; N 1s at 405.52 eV in NH3 gas (as given by Jana and Herbert, 2023); C 1s at 290.84 eV in CH4 gas (as given by Wang and Chong, 2025); O 1s at 539.9 eV in H2O gas (as given by Ozaki et al., 2016); Si 2p3/2 at 107.1 eV in SiH4 gas (our estimate from the 107.3 eV that Ozaki et al., 2016 give for Si 2p, which we take for the doublet's centre). ", "known_errors": "Our lab check was on OH, water and small molecules on oxides, half of them on TiO₂. r²SCAN missed 14 measured shifts between two lines of one element in one sample by 0.30 eV on average, or 11% of their mean size (HSE06 by 0.31 eV and PBEsol by 0.29 eV), and by 1.1 at most, and had the right sign in 14 of the 14 of 0.2 eV or more. It missed 4 distances between lines of unlike elements by 0.34 eV on average, or 0.16% (HSE06 by 0.26 eV and PBEsol by 0.53 eV), and by 0.5 at most. That met our own marks. It had no case like this one, with such a species on this sort of substrate, so these values' errors may be larger. A transition metal's own line in a compound is less sure: r²SCAN missed 6 measured shifts of Ti, Cr, Fe and Co between gases by 0.45 eV on average, or 18% (HSE06 by 0.30 eV). The scale of Ta is set in a metallic crystal, and carries over to other materials less well. On such scales r²SCAN's binding energies of gases were off from measurements by -0.1 to +0.1 eV for Sn, -1.2 to -0.3 eV for Ti, -1.1 to -0.3 eV for Cr, +0.3 to +0.4 eV for Fe and +0.2 to +0.9 eV for Co (at most 0.3%), and no other element was tested. A distance between such a line and another element's has that error too, and shifts between like compounds should be surer. On the molecules by which we chose the PAW files, r²SCAN's shifts differed on average from those of all-electron PySCF, whose whole core relaxes, by 0.19 eV for Ta (6%; 3 molecules; 0.07 eV in the final-state part alone), 0.04 eV for N (1%; 8 molecules; 0.02 eV in the final-state part alone), 0.05 eV for C (1%; 10 molecules; 0.03 eV in the final-state part alone), 0.03 eV for O (2%; 8 molecules; 0.05 eV in the final-state part alone) and 0.18 eV for Si (7%; 6 molecules; 0.11 eV in the final-state part alone). In tests on a few insulators and semiconductors, a line moved by 0.03 eV on average and 0.16 at most with the holes twice as far apart, at the same coverage (21 holes, in PBEsol); by 0.03 eV on average and 0.10 at most with a thicker slab (9 holes, in PBEsol); by 0.01 eV on average and 0.08 at most with a finer k-mesh (15 holes, in PBEsol); by 0.03 eV on average and 0.13 at most with a cutoff of 600 eV and exact projectors (9 holes, in r²SCAN). Between our thin slabs of one compound, the distance of the substrate's own lines from each other varies by up to about 0.4 eV (0.7 in SrTiO₃). No shift of a surface species from a free molecule was checked against measurements, and such a one also has the error of the face's vacuum level. The lines are for this coverage, and include the field of the species in the other cells. In three PBEsol tests outside metals, a quarter of the coverage moved a line by 0.14 to 0.37 eV, or 14 to 27% of the species' change to the vacuum level. A line also depends on its structure: bonds 0.02 Å shorter moved one molecule's Hf 4f by 0.22 eV.", "substrate": {"about": "Its own lines are of a hole on one atom near the clean slab's middle, which is only 4 Å under its outermost atoms, moved by their initial-state shifts to the mean of that element's atoms there.", "binding_energy_eV": {"Si 2p3/2": {"r²SCAN": 107.09, "HSE06": 107.14, "PBEsol": 106.93}, "N 1s": {"r²SCAN": 402.82, "HSE06": 402.9, "PBEsol": 402.92}}, "standard_deviation_of_those_atoms'_levels_in_r²SCAN_eV": {"Si": 0.03, "N": 0.1}, "electronic_permittivity_in_the_slab's_middle_in_r²SCAN": 4.0, "change_of_the_vacuum_level_from_the_clean_face's_in_r²SCAN_eV": -1.95}, "lines": [{"line": "Ta 4f7/2", "atom": "Ta1", "which_is": "Ta in C10H31N5Ta (which has no bond to the surface), bonded to 5 N", "atoms_like_it_with_itself": 1, "bond_lengths_ang": {"N": [1.94, 1.96, 1.98, 2.03, 2.32]}, "height_over_the_clean_face's_outermost_heavy_atom_ang": 4.0, "binding_energy_eV": {"r²SCAN": 30.96, "HSE06": 30.95, "PBEsol": 30.44}, "shifts": [{"from": "free Ta(NMe2)5's Ta bonded to 5 N", "eV": {"r²SCAN": 1.59, "HSE06": 1.61, "PBEsol": 1.54}, "initial-state_part_in_r²SCAN_eV": 2.18, "final-state_part_in_r²SCAN_eV": -0.59}], "in_r²SCAN": {"bader_charge_without_and_with_the_hole_e": [2.51, 2.23], "species'_gain_of_bader_electrons_with_the_hole": 0.06, "correction_for_the_hole's_images_already_included_eV": 2.71}}, {"line": "N 1s", "atom": "N2", "which_is": "N in C10H31N5Ta (which has no bond to the surface), bonded to H, 2 C and Ta", "atoms_like_it_with_itself": 1, "bond_lengths_ang": {"H": [1.06], "C": [1.47, 1.48], "Ta": [2.32]}, "hydrogen_bonds": ["donated to O, 1.62 Å from the H"], "height_over_the_clean_face's_outermost_heavy_atom_ang": 2.4, "binding_energy_eV": {"r²SCAN": 405.15, "HSE06": 405.26, "PBEsol": 405.19}, "shifts": [{"from": "the substrate's own line", "eV": {"r²SCAN": 2.32, "HSE06": 2.36, "PBEsol": 2.27}, "initial-state_part_in_r²SCAN_eV": 1.65, "final-state_part_in_r²SCAN_eV": 0.67}, {"from": "free Ta(NMe2)5's N bonded to 2 C and Ta (the mean of 5 such atoms, at 402.88 eV in r²SCAN, which lie from 402.74 to 403.32)", "eV": {"r²SCAN": 2.27, "HSE06": 2.32, "PBEsol": 2.13}, "initial-state_part_in_r²SCAN_eV": 2.54, "final-state_part_in_r²SCAN_eV": -0.27}], "in_r²SCAN": {"bader_charge_without_and_with_the_hole_e": [-1.26, -1.23], "species'_gain_of_bader_electrons_with_the_hole": 0.1, "correction_for_the_hole's_images_already_included_eV": 2.59}}, {"line": "C 1s", "atom": "C3", "which_is": "C in C10H31N5Ta (which has no bond to the surface), bonded to 3 H and N", "atoms_like_it_with_itself": 10, "bond_lengths_ang": {"H": [1.09, 1.1, 1.1], "N": [1.45]}, "height_over_the_clean_face's_outermost_heavy_atom_ang": 5.1, "binding_energy_eV": {"r²SCAN": 291.88, "HSE06": 291.92, "PBEsol": 291.81}, "shifts": [{"from": "free Ta(NMe2)5's C bonded to 3 H and N", "eV": {"r²SCAN": 1.21, "HSE06": 1.23, "PBEsol": 1.17}, "initial-state_part_in_r²SCAN_eV": 1.76, "final-state_part_in_r²SCAN_eV": -0.55}], "in_r²SCAN": {"bader_charge_without_and_with_the_hole_e": [0.34, -0.75], "species'_gain_of_bader_electrons_with_the_hole": 0.05, "range_of_the_like_atoms'_initial-state_shifts_from_this_one_eV": [-0.18, 0.62], "correction_for_the_hole's_images_already_included_eV": 2.78}}, {"line": "N 1s", "atom": "N4", "which_is": "N in C10H31N5Ta (which has no bond to the surface), bonded to 2 C and Ta", "atoms_like_it_with_itself": 4, "bond_lengths_ang": {"C": [1.45, 1.46], "Ta": [1.96]}, "height_over_the_clean_face's_outermost_heavy_atom_ang": 3.8, "binding_energy_eV": {"r²SCAN": 404.49, "HSE06": 404.58, "PBEsol": 404.58}, "shifts": [{"from": "the substrate's own line", "eV": {"r²SCAN": 1.67, "HSE06": 1.68, "PBEsol": 1.67}, "initial-state_part_in_r²SCAN_eV": 1.43, "final-state_part_in_r²SCAN_eV": 0.24}, {"from": "free Ta(NMe2)5's N bonded to 2 C and Ta (the mean of 5 such atoms, at 402.88 eV in r²SCAN, which lie from 402.74 to 403.32)", "eV": {"r²SCAN": 1.61, "HSE06": 1.64, "PBEsol": 1.53}, "initial-state_part_in_r²SCAN_eV": 2.31, "final-state_part_in_r²SCAN_eV": -0.7}], "in_r²SCAN": {"bader_charge_without_and_with_the_hole_e": [-1.28, -1.2], "species'_gain_of_bader_electrons_with_the_hole": 0.06, "range_of_the_like_atoms'_initial-state_shifts_from_this_one_eV": [-0.27, 0.14], "correction_for_the_hole's_images_already_included_eV": 2.69}}, {"line": "O 1s", "atom": "O5", "which_is": "surface O bonded to Si", "atoms_like_it_with_itself": 1, "bond_lengths_ang": {"Si": [1.58]}, "hydrogen_bonds": ["accepted from N, 2.05 Å from the H", "accepted from N, 1.80 Å from the H", "accepted from N, 1.62 Å from the H"], "height_over_the_clean_face's_outermost_heavy_atom_ang": 0.0, "binding_energy_eV": {"r²SCAN": 534.99, "HSE06": 534.93, "PBEsol": 535.16}, "in_r²SCAN": {"bader_charge_without_and_with_the_hole_e": [-1.53, -0.88], "correction_for_the_hole's_images_already_included_eV": 2.33}}], "agreement_of_the_functionals": {"shifts_whose_sign_they_agree_on": 6, "shifts_whose_sign_they_disagree_on": 0, "their_mean_span": "0.09 eV, or 5% of the shifts' mean size"}, "clean_face's_top_atoms'_binding_energies_in_r²SCAN_eV": ["O bonded to H and Si, 0.0 Å deep: 537.84", "N bonded to H and 2 Si, 1.4 Å deep: 403.61", "N bonded to 3 Si, 1.2 Å deep: 402.98", "N bonded to 3 Si, 2.8 Å deep: 403.04"], "structure": {"about": "In Å, with z along the outward normal. The atoms with lines are numbered, and the rest of the species and the slab's nearest atoms follow.", "cell_ang": [[13.158, 0.0, 0.0], [-6.579, 11.395, 0.0], [0.0, 0.0, 26.0]], "atoms": ["Ta1 0.00 0.00 0.00", "N2 -1.68 0.41 -1.55", "C3 2.64 -1.14 1.15", "N4 0.56 1.87 -0.24", "O5 -0.64 0.52 -4.02", "H -1.22 0.47 -2.51", "C 1.58 -0.93 -2.29", "N 0.65 -1.35 -1.24", "C 0.41 -2.77 -1.20", "H 1.18 -1.16 -3.28", "H 1.77 0.14 -2.23", "H 2.54 -1.45 -2.17", "H -0.27 -3.02 -0.38", "H 1.35 -3.32 -1.06", "H -0.04 -3.13 -2.13", "C -2.49 1.62 -1.42", "C -2.55 -0.77 -1.65", "H -1.86 2.50 -1.36", "H -3.11 1.56 -0.52", "H -3.17 1.73 -2.27", "H -1.97 -1.66 -1.90", "H -3.32 -0.63 -2.42", "H -3.06 -0.93 -0.69", "C 1.23 -0.28 2.84", "N 1.34 -0.55 1.42", "H 0.26 0.14 3.09", "H 2.00 0.44 3.17", "H 1.38 -1.19 3.43", "H 3.46 -0.45 1.42", "H 2.75 -1.38 0.09", "H 2.79 -2.06 1.73", "C 0.79 2.50 -1.53", "C 1.10 2.65 0.86", "H 0.36 1.93 -2.35", "H 1.87 2.62 -1.73", "H 0.35 3.50 -1.56", "H 0.67 3.66 0.84", "H 0.87 2.20 1.82", "H 2.19 2.75 0.78", "C -2.18 0.90 1.94", "N -1.45 -0.20 1.33", "C -1.78 -1.48 1.92", "H -1.87 1.85 1.51", "H -3.26 0.79 1.80", "H -1.99 0.93 3.03", "H -1.59 -1.47 3.01", "H -2.84 -1.74 1.77", "H -1.17 -2.28 1.49", "Si -1.20 1.36 -5.24", "H -0.64 -1.19 -4.57", "H 1.22 1.01 -4.74", "H -4.06 0.67 -4.24", "O -4.94 0.29 -4.02", "H -3.21 2.38 -4.72", "O 1.69 -3.61 -3.96", "H 3.33 -1.44 -4.69", "H 3.18 1.13 -4.19", "H -3.34 -2.63 -4.12", "H 2.57 -3.23 -4.14", "O -2.59 -3.25 -3.99", "N -0.64 -1.85 -5.37", "N -0.58 3.00 -5.17", "O 1.61 4.09 -4.01", "N -0.81 0.59 -6.76", "O 3.96 0.56 -4.00", "N -2.93 1.61 -5.33", "N 1.79 1.62 -5.33", "H 2.51 4.43 -4.16", "Si -0.12 -0.99 -6.75", "O -2.61 4.33 -4.00", "Si 1.12 3.21 -5.30", "N 3.64 -2.17 -5.34"]}, "run_times": ["the ground state of a slab in VASP, in PBEsol and then r²SCAN and then HSE06, with its answer to a field (196 atoms): 1,759 s on 16 vCPUs (AMD EPYC).", "a core hole of a slab in VASP, in PBEsol and then r²SCAN and then HSE06, 5 runs (196 atoms): 1,122 to 1,838 s each on 16 vCPUs (AMD EPYC, Intel Xeon)."]}